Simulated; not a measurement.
{"formula": "Y5Ru4Ag", "space_group": "P4/mmm", "property": "plasma frequency and Fermi velocity", "method": {"name": "r²SCAN", "program": "The DFT code and BoltzTraP2 26.3.1", "known_error": "In our tests on 28 metals, its plasma frequencies missed the measured ones by 13% in the median and were mostly too high, most of all in the magnets Fe and FeSn, at 1.7 and 2.6 times the measured."}, "notes": ["BoltzTraP2 interpolated the bands from 675 irreducible k-points. The sums over the Fermi surface are at 300 K, without spin–orbit coupling. The plasma frequency is Drude's, unscreened. All electrons are taken to have one mean free path λ, which isn't calculated. Correlations that make electrons heavier are left out."], "values": {"plasma_frequency_eV": 4.86, "rms_fermi_velocity_1e5_m_per_s": 6.21, "resistivity_times_mean_free_path_1e-16_ohm_m2": 13.6, "lowest_plasma_frequency_eV": 4.59, "highest_plasma_frequency_eV": 5.35, "resistivity_times_mean_free_path_along_best_axis_1e-16_ohm_m2": 12.1, "resistivity_times_mean_free_path_along_worst_axis_1e-16_ohm_m2": 14.4}, "structure": {"cell": {"a": 3.416, "c": 17.488}, "sites": [["Y", "1a", 0, 0, 0], ["Y", "2g", 0, 0, 0.1921], ["Y", "2g", 0, 0, 0.3832], ["Ru", "2h", 0.5, 0.5, 0.0966], ["Ru", "2h", 0.5, 0.5, 0.2934], ["Ag", "1d", 0.5, 0.5, 0.5]], "relaxed_in": "r²SCAN", "starting_structure": "a calculated one from the Alexandria database"}, "ground_state": {"method": "r²SCAN", "program": "dft", "energy_above_hull_meV_per_atom": 14, "magnetic_order": "none"}, "notes_on_the_results": {"notes": ["The plasma frequency is 4.59 eV in the ab plane and 5.35 along c, with a root mean square of 4.86. On their own k-mesh, these sums have 0.48 states per eV and atom at the Fermi level.", "The resistivity times λ is 14.4 × 10⁻¹⁶ Ω m² in the ab plane and 12.1 along c, with a harmonic mean of 13.6."]}, "run_times": {"this_property": ["r²SCAN single point with band energies (10 atoms, 256 k-points, bands at 56 k-points): 18 s on 4 vCPUs (AMD EPYC).", "r²SCAN single point with band energies, 6 runs (10 atoms, 256 k-points): from 9 s (bands at 126 k-points) to 22 s (bands at 320 k-points) on 16 vCPUs, summing to 1.8 min.", "BoltzTraP2, band interpolation and Boltzmann transport, 4 runs (10 atoms, 9 bands): from 9 s (56 irreducible k-points) to 14 s (675 irreducible k-points) on 4 vCPUs (AMD EPYC), summing to 43 s.", "Together these used 32 vCPU-minutes."]}}